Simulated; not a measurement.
{"formula": "KY(NH2)4", "space_group": "C2/c", "property": "refractive index and optical absorption", "method": {"name": "r²SCAN by independent particles, moved to HSE06's gap, without excitons, local fields, phonons or spin–orbit coupling", "program": "dft", "known_error": "In our tests on 54 crystals with direct gaps over 1.2 eV, it missed the refractive index measured below the gap by 3% on average, while Abbe numbers were about a quarter too high, and absorption near the edge was often only half the measured."}, "notes": ["The remaining notes are on the crystal's structure and ground state.", "The gap in r²SCAN is typically 20 to 30% too narrow, by our tests."], "values": {"refractive_index_at_long_wavelengths": 1.64, "electronic_permittivity": 2.7, "refractive_index_at_589_nm": 1.67, "refractive_index_at_589_nm_by_polarisation": {"at 49° from a": 1.65, "at 19° from c": 1.68, "along b": 1.68}, "birefringence_at_long_wavelengths": 0.029, "birefringence_at_589_nm": 0.037, "abbe_number": 34, "onset_of_direct_absorption_at_1_per_μm_eV": 4.36, "onset_above_band_gap_eV": 0.11, "onset_of_direct_absorption_at_10_per_μm_eV": 5.67, "direct_absorption_at_589_nm_per_μm": 0, "efficiency_of_an_ideal_solar_cell_0.5_μm_thick_by_direct_absorption_percent": 0.0}, "structure": {"cell": {"a": 7.233, "b": 16.556, "c": 5.931, "beta": 120.32}, "sites": [["K", "4e", 0, 0.1945, 0.25], ["Y", "4e", 0, 0.434, 0.25], ["N", "8f", 0.2137, 0.4544, 0.7115], ["N", "8f", 0.2115, 0.3349, 0.2036], ["H", "8f", 0.1355, 0.0224, 0.2051], ["H", "8f", 0.1406, 0.1483, 0.7607], ["H", "8f", 0.1488, 0.3059, 0.0282], ["H", "8f", 0.216, 0.416, 0.8477]], "relaxed_in": "r²SCAN", "starting_structure": "a calculated one from the Materials Project"}, "ground_state": {"method": "r²SCAN", "program": "dft", "energy_above_hull_meV_per_atom": 0, "magnetic_order": "none"}, "notes_on_the_results": {"notes": ["Every transition is moved up by 0.93 eV, which makes the least direct gap 4.30 eV, as in HSE06. The band gap in HSE06 is 4.25 eV, and without phonons nothing is absorbed between the two.", "The transition across r²SCAN's least direct gap, at Γ, is weak: its Kane energy 2|p|²/m is 0.63 eV, as a mean over polarisations. The first transition at that point whose mean Kane energy is 1 eV or more lies 0.05 eV higher.", "Some polarisation reaches 1 per μm at 4.32 eV, and at 4.69 eV all of them do, a spread of 0.38 eV. The first polarisation lies at 19° from c and the last at 16° from a, 85° apart.", "Up to 11 eV, the mean ε₂, smoothed, has a peak of 2.2 at 6.8 eV.", "The onsets share the error of HSE06's gap. In our tests on crystals other than halides to which it gave 4 to 6 eV, HSE06 missed 14 measured band gaps by 0.4 eV on average, nearly always too narrow, and 28 edges of absorption by as much, either way."]}, "run_times": {"this_property": ["HSE06 single point with band energies (28 atoms, 20 k-points, bands at 6 k-points): 18 s on 16 vCPUs (AMD EPYC).", "r²SCAN single point with independent-particle optics (28 atoms, 63 k-points, 82 empty bands): 6.1 min on 4 vCPUs (AMD EPYC).", "r²SCAN single point with independent-particle optics (28 atoms, 63 k-points, 1 k-point for the optics, 51 empty bands): 7 s on 16 vCPUs (AMD EPYC).", "Together these used 31 vCPU-minutes."]}}